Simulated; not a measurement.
{"formula": "Cs2AgI3", "space_group": "Pnma", "property": "effective masses", "method": {"name": "r²SCAN+rVV10 without spin–orbit coupling or phonons, as the bare bands' conductivity masses, averaged over each edge's carriers at 300 K", "program": "The DFT code and BoltzTraP2 26.3.1", "known_error": "In our tests against HSE06 with spin–orbit coupling, r²SCAN's mean masses were 8% off for the electrons of 12 semiconductors and 13% off for the holes of nine, which were mostly too light."}, "notes": ["A carrier's mass is the harmonic mean over directions.", "The distance to the next band is the least at one k-point, among the states within 0.1 eV of the edge.", "A density-of-states mass gives the effective density of states at 300 K, and can lie under the conductivity mass where a band isn't parabolic.", "Spin–orbit coupling on its heavy atoms can change the masses markedly.", "The remaining notes are on the crystal's structure and ground state.", "r²SCAN+rVV10 puts Cu's and Ag's filled d levels too high, so such a compound's gap is typically 1 to 2 eV too narrow, and can close.", "With spin–orbit coupling a gap in r²SCAN+rVV10 is usually too narrow, so it needn't be nearer the real one than the gap without."], "caution": "The crystal's structure or ground state is in some doubt; see the notes after the results.", "values": {"electron_mass_mₑ": 0.37, "electron_masses_by_direction_mₑ": {"along b": 0.27, "along a": 0.46, "along c": 0.46}, "electron_density_of_states_mass_mₑ": 0.37, "effective_density_of_conduction_states_at_300_K_per_cm3": 5.7e+18, "conduction_bottom_at": "Γ", "distance_to_the_next_conduction_band_eV": 0.36, "hole_mass_mₑ": 2.8, "hole_masses_by_direction_mₑ": {"along c": 2.2, "along b": 2.4, "along a": 4.9}, "hole_density_of_states_mass_mₑ": 2.4, "effective_density_of_valence_states_at_300_K_per_cm3": 9e+19, "valence_top_at": "Γ", "distance_to_the_next_valence_band_eV": 0.0}, "structure": {"cell": {"a": 14.504, "b": 4.909, "c": 15.224}, "sites": [["Cs", "4c", 0.0151, 0.25, 0.1773], ["Cs", "4c", 0.1783, 0.25, 0.5185], ["Ag", "4c", 0.2565, 0.25, 0.8082], ["I", "4c", 0.1314, 0.25, 0.9517], ["I", "4c", 0.2771, 0.25, 0.2132], ["I", "4c", 0.4435, 0.25, 0.8645]], "relaxed_in": "r²SCAN+rVV10", "starting_structure": "a measured one from the Crystallography Open Database"}, "ground_state": {"method": "r²SCAN+rVV10", "program": "dft", "energy_above_hull_meV_per_atom": 0, "magnetic_order": "none"}, "notes_on_the_results": {"notes": ["The remaining notes are on the crystal's structure and ground state.", "The ground state's band edges weren't searched for again with spin–orbit coupling, so its gap with that may be too wide."]}, "run_times": {"this_property": ["r²SCAN+rVV10 single point with band energies, 6 runs (24 atoms, 12 k-points): from 21 s (bands at 19 k-points) to 3.4 min (bands at 320 k-points) on 16 vCPUs (AMD EPYC), summing to 10 min.", "BoltzTraP2, band interpolation and Boltzmann transport (24 atoms, 16 bands, 300 irreducible k-points): 5 s on 4 vCPUs (AMD EPYC).", "Together these used 2.8 vCPU-hours."]}}